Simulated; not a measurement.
{"formula": "CsHgHF6", "space_group": "Cm", "property": "band gap", "method": {"name": "HSE06, without phonons or spin–orbit coupling, but for the values that name the coupling", "program": "dft", "known_error": "In our tests on 150 semiconductors to which it gave 1 to 4 eV, HSE06 missed the measured gap by 0.3 eV on average, and was up to about 1 eV too narrow in ionic ones."}, "notes": ["HSE06's band edges were sought on its k-mesh, at points where the ground state's bands lie at or near their edges, and where its own levels pointed to a narrower gap. So a place that symmetry doesn't fix is usually taken from those bands, and is only rough.", "The change that spin–orbit coupling makes to the gap is from HSE06 made self-consistent with it.", "In our tests on 16 gaps under 4 eV, HSE06 with the coupling was 0.2 eV narrower than measured on average, and it can be 1 eV narrower in an ionic crystal.", "Coordinates of k are in the reciprocal axes of the conventional cell."], "structure": {"cell": {"a": 9.343, "b": 4.911, "c": 6.474, "beta": 96.86}, "sites": [["Cs", "2a", 0, 0, 0], ["Hg", "2a", 0.3337, 0, 0.5358], ["H", "2a", 0.7414, 0, 0.3005], ["F", "2a", 0.1305, 0, 0.4432], ["F", "2a", 0.2932, 0, 0.8219], ["F", "2a", 0.3767, 0, 0.2515], ["F", "2a", 0.5348, 0, 0.6424], ["F", "2a", 0.6901, 0, 0.155], ["F", "2a", 0.8224, 0, 0.4898]], "relaxed_in": "r²SCAN", "starting_structure": "a calculated one from the Alexandria database"}, "values": {"band_gap_eV": 2.01, "gap_type": "indirect", "valence_top_at": "zone-boundary point k = (0.5, 0.5, −0.5)", "conduction_bottom_at": "Γ", "least_direct_gap_eV": 2.05, "least_direct_gap_at": "near k = (0, 0.5, 0)", "band_gap_with_spin_orbit_eV": 2.06, "least_direct_gap_with_spin_orbit_eV": 2.1}, "ground_state": {"method": "r²SCAN", "program": "dft", "energy_above_hull_meV_per_atom": 0, "band_gap_eV": 0.78, "band_gap_with_spin_orbit_eV": 0.81, "magnetic_order": "none"}, "run_times": {"this_property": ["HSE06 single point with band energies, 2 runs (9 atoms): 10 s (30 k-points, bands at 2 k-points) and 15 s (135 k-points, bands at 8 k-points) on 16 vCPUs (AMD EPYC).", "HSE06+SOC single point with band energies (9 atoms, 30 k-points, bands at 2 k-points): 1.9 min on 16 vCPUs (Intel Xeon).", "Together these used 37 vCPU-minutes."]}}